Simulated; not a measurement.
{"material": "I4₁md NbAs(001) on I4/mmm NbPd₃(001)", "family": "joints between two conductors", "design": {"substrate": "NbPd3", "film": "NbAs", "fit": 1}, "method": "One abrupt interface between two stoichiometric slabs in vacuum, at 0 K, with the film strained to the substrate. Indices are on the axes of each space group's standard setting. Each crystal was relaxed beforehand in r²SCAN+rVV10 in VASP. The learned potential PET-MAD ranked its faces and endings, and with D3 chose the arrangement, and but for magnetic metals and some other magnets set the film's thinning and inner displacements and each slab's far face, which DFT holds as they are. On earlier builds of our DFT code (PAW, 480 eV, dipole correction), r²SCAN+rVV10 first relaxed up to 6 Å on each side of the interface, and the same atoms of each slab alone, for up to three pairs of endings. The reported pair is the one that then had the highest work of separation less the cost of its two cuts, which is the potential's less what the bare slabs gain in DFT. The (001) of NbAs is cut with its metal outermost. Wherever its bare slab's outer plane isn't yet wholly of As, the method starts that slab again with its outer bilayer slid and turned over, so that each Nb lies over an atom of As in the next bilayer, and each As over one of Nb. The film is then joined to the substrate again. PET-MAD, with D3, tries 48 placings of the two relaxed slabs as rigid bodies, and r²SCAN+rVV10 relaxes the best. That cell ends 0.24 J/m² below the first, so it's reported, and its positions from the learned potential are that placing's. In the reported joined cell, NbAs's outer plane is wholly of As. The other bare slab is the search's own, and may not be its lowest.", "check_against_measurements": {"summary": "The works were compared with published values for 30 pairs. The 6 pairs of solid elements, whose values rest on estimated surface energies, were 0.27 J/m² off (root mean square), but the 24 of a metal on a carbide, nitride or boride, mostly measured as liquid drops and then raised by 28% (the median by which the solid metals' calculated surface energies exceed their liquids' measured surface tensions), were 1.3 J/m² too high on average, and their differences hardly beat predicting none (1.15 against 1.26 J/m²). The work functions of 41 faces, nearly all of elements, were 0.31 eV off, and 0.11 eV too low on average. Works between other compounds, and the distance, are unchecked. About a fifth of the library was added after this comparison: most of its magnets, ordered alloys and semimetals, every crystal of over 24 atoms, and those with Pr, Nd or a noble gas.", "properties": {"work of separation": {"bar": "missed, with an error in a change of 1.18 J/m², against a bar of 0.45 and 1.44 for predicting no change", "least_change_taken_as_resolved": "1.45 J/m²"}, "contact potential": {"bar": "missed, with an error in a change of 0.41 eV, against a bar of 0.30 and 0.82 for predicting no change", "least_change_taken_as_resolved": "0.45 eV"}}}, "warnings": ["Nothing tests how far the two crystals would react in time, or whether this interface could be grown. Other faces, endings or oxygen contents can give very different values."], "caution": "Some of these results are doubtful; see the notes after them.", "substrate": {"formula": "NbPd3", "space_group": "I4/mmm", "lattice_lengths_A": [3.896, 3.896, 7.995], "face": "(001)", "cells_in_the_ending": 1, "outer_planes_before_relaxing": "NbPd, Pd₂ at 2.0 Å", "on_the_relaxed_bare_face": "each element's outermost atom lies at a depth of 0.0 Å for Pd and 0.1 Å for Nb", "bare_work_function_eV": 4.8}, "film": {"formula": "NbAs", "space_group": "I4_1md", "lattice_lengths_A": [3.454, 3.454, 11.718], "face": "(001)", "cells_in_the_ending": 1, "outer_planes_before_relaxing": "Nb, As at 1.0 Å, Nb at 2.9 Å", "on_the_relaxed_bare_face": "each element's outermost atom lies at a depth of 0.0 Å for As and 1.0 Å for Nb", "note": "The lattice lengths are the unstrained crystal's, and the bare levels the strained film's.", "bare_work_function_eV": 4.45}, "fit": "5 cells of NbAs(001) on 4 of NbPd₃(001), with [120] along [100], in 60.7 Å² and 88 atoms; the film is strained by +0.9% and +0.9% in the plane and −0.8% along its normal", "values": {"work_of_separation_J_per_m2": 2.93, "shortest_distance_across_A": 2.43, "contact_potential_eV": -0.35}, "standard_errors": {}, "definitions": {"work_of_separation_J_per_m2": "The energy to part the interface into two relaxed slabs, with the film still strained.", "shortest_distance_across_A": "The shortest distance between an atom of the substrate and one of the film.", "contact_potential_eV": "The film's work function less the substrate's, on the bare faces that join."}, "search": ["the learned potential PET-MAD, with D3's dispersion, relaxed 32 placings of 2 pairs of endings, and has a work of separation of 4.76 J/m² for the first joined cell, against its own bare slabs", "NbPd₃ ends, before relaxing and in one cell of its face, in NbPd, Pd₂ at 2.0 Å", "NbAs ends, before relaxing and in one cell of its face, in Nb, As at 1.0 Å, Nb at 2.9 Å"], "other_endings": ["ranked 0.80 J/m² behind, before the first pair was started again, was the pair with NbPd₃ ending in Pd₂, NbPd at 2.0 Å", "only the first pair of endings was started again, so the others' values aren't given"], "bonding": "shortest distance across 2.43 Å (As–Pd, the film's atom first); contacts within 1.17 times their covalent radii and 0.7 Å of both atoms' shortest: As–Pd 6.6 per nm² at 2.43–2.44 Å, As–Nb 14.8 per nm² at 2.48–3.08 Å, Nb–Nb 1.6 per nm² at 2.96 Å", "structure": {"cell_A": [[7.793, 0.0, 0.0], [0.0, 7.793, 0.0], [0.0, 0.0, 34.56]], "symbols": "Pd Pd Nb Pd Pd Pd Nb Pd Pd Pd Nb Pd Pd Pd Nb Pd Pd Pd Nb Pd Pd Pd Nb Pd Pd Pd Nb Pd Pd Pd Nb Pd Pd Pd Nb Pd Pd Pd Nb Pd Pd Pd Nb Pd Pd Pd Nb Pd As Nb As Nb As Nb As Nb As Nb As Nb As Nb As Nb As Nb As Nb As Nb As Nb As Nb As Nb As Nb As Nb As Nb As Nb As Nb As Nb", "substrate_atoms": 48, "positions_from_the_learned_potential_A": [[1.95, 0.0, 6.52], [0.0, 1.95, 6.52], [0.0, 0.0, 8.37], [1.95, 1.95, 8.39], [0.0, 1.95, 10.39], [1.95, 0.0, 10.39], [1.95, 1.95, 12.35], [0.0, 0.0, 12.37], [1.95, 7.79, 14.39], [0.0, 1.95, 14.39], [0.0, 0.0, 16.32], [1.95, 1.95, 16.39], [1.95, 3.9, 6.52], [0.0, 5.85, 6.52], [0.0, 3.9, 8.37], [1.95, 5.85, 8.39], [0.0, 5.84, 10.39], [1.95, 3.9, 10.39], [1.95, 5.84, 12.35], [0.0, 3.9, 12.37], [1.95, 3.9, 14.39], [0.0, 5.84, 14.39], [0.0, 3.9, 16.32], [1.95, 5.84, 16.39], [5.85, 0.0, 6.52], [3.9, 1.95, 6.52], [3.9, 0.0, 8.37], [5.84, 1.95, 8.39], [3.9, 1.95, 10.39], [5.85, 0.0, 10.39], [5.85, 1.95, 12.35], [3.9, 0.0, 12.37], [5.85, 7.79, 14.39], [3.9, 1.95, 14.39], [3.9, 7.79, 16.32], [5.85, 1.95, 16.39], [5.85, 3.9, 6.52], [3.9, 5.85, 6.52], [3.9, 3.9, 8.37], [5.84, 5.85, 8.39], [3.9, 5.84, 10.39], [5.85, 3.9, 10.39], [5.85, 5.84, 12.35], [3.9, 3.9, 12.37], [5.85, 3.9, 14.39], [3.9, 5.84, 14.39], [3.9, 3.9, 16.32], [5.85, 5.84, 16.39], [5.43, 4.64, 28.04], [6.21, 6.98, 27.13], [6.99, 5.43, 25.13], [4.65, 6.21, 24.17], [6.21, 6.99, 22.25], [5.43, 4.65, 21.33], [0.75, 6.21, 18.55], [6.21, 6.99, 19.52], [6.99, 1.53, 28.04], [7.77, 3.87, 27.13], [0.75, 2.31, 25.13], [6.21, 3.09, 24.17], [7.77, 3.87, 22.25], [6.99, 1.53, 21.33], [3.87, 7.77, 18.55], [4.65, 2.31, 19.52], [2.31, 3.09, 28.04], [3.09, 5.43, 27.13], [3.87, 3.87, 25.13], [1.53, 4.65, 24.17], [3.09, 5.43, 22.25], [2.31, 3.09, 21.33], [5.43, 4.65, 18.55], [7.77, 3.87, 19.52], [3.87, 7.76, 28.04], [4.65, 2.31, 27.13], [5.43, 0.75, 25.13], [3.09, 1.53, 24.17], [4.65, 2.31, 22.25], [3.87, 7.77, 21.33], [6.99, 1.53, 18.55], [1.53, 0.75, 19.52], [0.75, 6.2, 28.04], [1.53, 0.75, 27.13], [2.31, 6.99, 25.13], [7.77, 7.77, 24.17], [1.53, 0.75, 22.25], [0.76, 6.21, 21.33], [2.31, 3.09, 18.55], [3.09, 5.43, 19.52]], "relaxed_positions_A": [[1.95, 0.0, 6.52], [0.0, 1.95, 6.52], [0.0, 0.0, 8.37], [1.95, 1.95, 8.39], [0.0, 1.95, 10.39], [1.95, 0.0, 10.39], [1.94, 1.95, 12.37], [0.0, -0.0, 12.38], [1.93, 7.78, 14.35], [-0.01, 1.96, 14.41], [-0.0, -0.0, 16.4], [1.95, 1.83, 16.38], [1.95, 3.9, 6.52], [0.0, 5.85, 6.52], [0.0, 3.9, 8.37], [1.95, 5.85, 8.39], [0.0, 5.84, 10.39], [1.95, 3.9, 10.39], [1.94, 5.83, 12.37], [-0.0, 3.9, 12.39], [1.94, 3.88, 14.41], [0.01, 5.83, 14.41], [0.0, 3.9, 16.48], [2.06, 5.85, 16.38], [5.85, 0.0, 6.52], [3.9, 1.95, 6.52], [3.9, 0.0, 8.37], [5.84, 1.95, 8.39], [3.9, 1.95, 10.39], [5.85, 0.0, 10.39], [5.85, 1.96, 12.37], [3.9, -0.0, 12.38], [5.87, 7.8, 14.35], [3.89, 1.97, 14.35], [3.9, 7.79, 16.2], [5.73, 1.94, 16.38], [5.85, 3.9, 6.52], [3.9, 5.85, 6.52], [3.9, 3.9, 8.37], [5.84, 5.85, 8.39], [3.9, 5.84, 10.39], [5.85, 3.9, 10.39], [5.86, 5.84, 12.37], [3.9, 3.9, 12.38], [5.85, 3.91, 14.41], [3.91, 5.82, 14.35], [3.89, 3.89, 16.43], [5.84, 5.96, 16.38], [5.44, 4.66, 27.94], [6.22, 7.0, 27.03], [7.0, 5.44, 25.03], [4.67, 6.23, 24.07], [6.23, 7.0, 22.13], [5.44, 4.67, 21.21], [0.75, 6.17, 18.4], [6.25, 6.98, 19.34], [7.0, 1.55, 27.94], [7.78, 3.89, 27.03], [0.77, 2.33, 25.03], [6.22, 3.11, 24.07], [7.78, 3.89, 22.16], [7.0, 1.54, 21.22], [3.89, 7.78, 18.68], [4.68, 2.35, 19.34], [2.32, 3.1, 27.94], [3.11, 5.44, 27.03], [3.89, 3.89, 25.03], [1.55, 4.67, 24.07], [3.1, 5.44, 22.13], [2.34, 3.1, 21.21], [5.51, 4.65, 18.41], [7.78, 3.89, 19.44], [3.88, 7.78, 27.94], [4.66, 2.33, 27.03], [5.45, 0.77, 25.03], [3.11, 1.55, 24.07], [4.67, 2.33, 22.13], [3.89, 7.78, 21.29], [7.02, 1.61, 18.41], [1.53, 0.79, 19.33], [0.77, 6.22, 27.94], [1.55, 0.77, 27.03], [2.33, 7.0, 25.03], [7.78, 7.78, 24.07], [1.54, 0.77, 22.13], [0.77, 6.24, 21.22], [2.27, 3.13, 18.41], [3.09, 5.43, 19.34]], "largest_force_eV_per_A": 0.056}, "notes_on_the_results": {"warnings": ["The joined cell has rearranged, moving an atom of Nb in NbAs by 2.1 Å, and another search could end elsewhere.", "Alone, the slab of NbAs has rearranged, moving an atom of Nb by 2.1 Å, much as in the joined cell. Its bare levels are that slab's, and the work is measured against it.", "The new slab is one more start, and not a search of the face's reconstructions, and the second joined cell is one more placing. A lower joined cell would have a higher work, and could have another line-up and dipole. The comparison with measurements had each search's own bare slabs and joined cell, so it doesn't test a work that is found this way.", "The pairs of endings were ranked before this one was started again, and another could come first if it were too. The standard errors don't allow for that, or for a tie between endings."]}, "run_times": ["structure search with the learned potential PET-MAD and D3 (88 atoms): 124 s on 16 vCPUs (AMD EPYC).", "r²SCAN+rVV10 relaxation of a slab in our DFT code, 5 runs (40 to 88 atoms): 49 to 209 s each on 16 vCPUs (Intel Xeon).", "r²SCAN+rVV10 single point of a slab in our DFT code, 5 runs (40 to 88 atoms): 35 to 318 s each on 16 vCPUs (Intel Xeon).", "r²SCAN+rVV10 single point of a slab in our DFT code, 5 runs (40 to 88 atoms): 34 to 176 s each on 8 vCPUs (AMD EPYC, Intel Xeon).", "r²SCAN+rVV10 relaxation of a slab in our DFT code, 2 runs (40 to 88 atoms): 45 to 254 s each on 8 vCPUs (AMD EPYC).", "search of a film's placings with the learned potential PET-MAD and D3 (88 atoms): 77 s on 16 vCPUs (AMD EPYC)."]}